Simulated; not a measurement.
{"formula": "TlCdRhCl6", "space_group": "P312", "property": "effective masses", "method": {"name": "r²SCAN+rVV10 without spin–orbit coupling or phonons, as the bare bands' conductivity masses, averaged over each edge's carriers at 300 K", "program": "The DFT code and BoltzTraP2 26.3.1", "known_error": "We have no test on the edges of a gap that may lie between d levels, whose masses depend strongly on the functional."}, "notes": ["A carrier's mass is the harmonic mean over directions.", "The distance to the next band is the least at one k-point, among the states within 0.1 eV of the edge.", "Spin–orbit coupling on its heavy atoms can change the masses markedly.", "Coordinates of k are in the reciprocal axes of the conventional cell.", "The remaining notes are on the crystal's structure and ground state.", "In our tests on compounds of Rh, Ir, Pd, Pt or Au with oxygen or a halogen, the gap in r²SCAN+rVV10 was typically 30 to 50% narrower than HSE06's, which may itself be too wide.", "With spin–orbit coupling a gap in r²SCAN+rVV10 is usually too narrow, so it needn't be nearer the real one than the gap without."], "structure": {"cell": {"a": 6.478, "c": 6.821}, "sites": [["Tl", "1a", 0, 0, 0], ["Cd", "1d", "1/3", "2/3", 0.5], ["Rh", "1f", "2/3", "1/3", 0.5], ["Cl", "6l", 0.3799, 0.0326, 0.7016]], "relaxed_in": "r²SCAN+rVV10", "starting_structure": "a calculated one from the Alexandria database"}, "values": {"electron_mass_mₑ": 1.5, "electron_masses_by_direction_mₑ": {"in the ab plane": 1.7, "along c": 1.1}, "electron_density_of_states_mass_mₑ": 2.2, "effective_density_of_conduction_states_at_300_K_per_cm3": 7.9e+19, "conduction_bottom_at": "near k = (0.66, −0.32, 0.39)", "distance_to_the_next_conduction_band_eV": 0.37, "hole_mass_mₑ": 2.6, "hole_masses_by_direction_mₑ": {"in the ab plane": 4.0, "along c": 1.5}, "hole_density_of_states_mass_mₑ": 5.0, "effective_density_of_valence_states_at_300_K_per_cm3": 2.8e+20, "valence_top_at": "near k = (0.33, 0.29, 0.17)", "distance_to_the_next_valence_band_eV": 0.11}, "ground_state": {"method": "r²SCAN+rVV10", "program": "dft", "energy_above_hull_meV_per_atom": 44, "magnetic_order": "none"}, "run_times": {"this_property": ["r²SCAN+rVV10 single point with band energies, 2 runs (9 atoms, 4×4×4 k-mesh): 5 s (bands at 2 k-points) and 11 s (bands at 40 k-points) on 4 vCPUs (AMD EPYC).", "r²SCAN+rVV10 single point with band energies, 4 runs (9 atoms, 4×4×4 k-mesh): from 9 s to 30 s (both of those: bands at 320 k-points) on 16 vCPUs, summing to 65 s.", "BoltzTraP2, band interpolation and Boltzmann transport (9 atoms, 5 bands, 379 irreducible k-points): 5 s on 4 vCPUs (AMD EPYC).", "Together these used 19 vCPU-minutes."]}}